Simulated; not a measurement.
{"material": "P2₁/m TaSe₃(001) on I4/mmm NbPd₃(101)", "family": "joints between two conductors", "design": {"substrate": "NbPd3", "film": "TaSe3", "fit": 1}, "method": "One abrupt interface between two stoichiometric slabs in vacuum, at 0 K, with the film strained to the substrate. Indices are on the axes of each space group's standard setting. Each crystal was relaxed beforehand in r²SCAN+rVV10 in VASP. The learned potential PET-MAD ranked its faces and endings, and with D3 chose the arrangement, and but for magnetic metals and some other magnets set the film's thinning and inner displacements and each slab's far face, which DFT holds as they are. r²SCAN+rVV10 in our DFT code (PAW, 480 eV, dipole correction) relaxed up to 6 Å on each side of the interface, and the same atoms of each slab alone, for up to three pairs of endings. The values are those of the pair with the highest work of separation less the cost of its two cuts, which is the potential's less what the bare slabs gain in DFT.", "check_against_measurements": {"summary": "The works were compared with published values for 30 pairs. The 6 pairs of solid elements, whose values rest on estimated surface energies, were 0.27 J/m² off (root mean square), but the 24 of a metal on a carbide, nitride or boride, mostly measured as liquid drops and then raised by 28% (the median by which the solid metals' calculated surface energies exceed their liquids' measured surface tensions), were 1.3 J/m² too high on average, and their differences hardly beat predicting none (1.15 against 1.26 J/m²). The work functions of 41 faces, nearly all of elements, were 0.31 eV off, and 0.11 eV too low on average. Works between other compounds, and the distance, are unchecked. About a fifth of the library was added after this comparison: most of its magnets, ordered alloys and semimetals, every crystal of over 24 atoms, and those with Pr, Nd or a noble gas.", "properties": {"work of separation": {"bar": "missed, with an error in a change of 1.18 J/m², against a bar of 0.45 and 1.44 for predicting no change", "least_change_taken_as_resolved": "1.45 J/m²"}, "contact potential": {"bar": "missed, with an error in a change of 0.41 eV, against a bar of 0.30 and 0.82 for predicting no change", "least_change_taken_as_resolved": "0.45 eV"}}}, "warnings": ["Nothing tests how far the two crystals would react in time, or whether this interface could be grown. Other faces, endings or oxygen contents can give very different values."], "substrate": {"formula": "NbPd3", "space_group": "I4/mmm", "lattice_lengths_A": [3.896, 3.896, 7.995], "face": "(101)", "cells_in_the_ending": 1, "outer_planes_before_relaxing": "Nb, Pd at 0.9 Å, Pd at 1.8 Å, Pd at 2.6 Å", "on_the_relaxed_bare_face": "each element's outermost atom lies at a depth of 0.0 Å for Nb and 0.5 Å for Pd", "bare_work_function_eV": 3.58}, "film": {"formula": "TaSe3", "space_group": "P2_1/m", "lattice_lengths_A": [9.876, 3.516, 10.539], "face": "(001)", "cells_in_the_ending": 1, "outer_planes_before_relaxing": "Se, Se₂ at 0.6 Å, Ta at 1.1 Å, Ta at 2.5 Å", "on_the_relaxed_bare_face": "each element's outermost atom lies at a depth of 0.0 Å for Se and 1.4 Å for Ta", "note": "The lattice lengths are the unstrained crystal's, and the bare levels the strained film's.", "bare_work_function_eV": 5.6}, "fit": "3 cells of TaSe₃(001) on 6 of NbPd₃(101), with [100] along [11-1], in 104.0 Å² and 192 atoms; the film is strained by +1.7% and −1.9% in the plane and +0.5% along its normal", "values": {"work_of_separation_J_per_m2": 2.27, "shortest_distance_across_A": 2.5, "contact_potential_eV": 2.02}, "standard_errors": {"work_of_separation_J_per_m2": 0.13, "contact_potential_eV": 0.51, "shortest_distance_across_A": 0.08}, "definitions": {"work_of_separation_J_per_m2": "The energy to part the interface into two relaxed slabs, with the film still strained.", "shortest_distance_across_A": "The shortest distance between an atom of the substrate and one of the film.", "contact_potential_eV": "The film's work function less the substrate's, on the bare faces that join.", "standard_errors": "Rough allowances for tied endings, a field in a slab, charge in r²SCAN's bands or a semimetal's gap on the k-mesh. They aren't statistical, and leave out the method's own error."}, "search": ["the learned potential PET-MAD, with D3's dispersion, relaxed 48 placings of 3 pairs of endings, and has a work of separation of 2.57 J/m² for this one", "NbPd₃ ends, before relaxing and in one cell of its face, in Nb, Pd at 0.9 Å, Pd at 1.8 Å, Pd at 2.6 Å", "TaSe₃ ends, before relaxing and in one cell of its face, in Se, Se₂ at 0.6 Å, Ta at 1.1 Å, Ta at 2.5 Å"], "other_endings": ["in the same DFT with NbPd₃ ending in Pd, Nb at 0.9 Å, Pd at 1.8 Å, Pd at 2.6 Å, which ranks 0.04 J/m² behind: contact potential +1.00 eV and work of separation 2.02 J/m², with a bare work function of 4.59 eV for NbPd₃ and Se–Pd nearest across (its joined cell's furthest atom, of Se, moved 0.35 Å)", "in the same DFT with NbPd₃ ending in Pd, Pd at 0.9 Å, Nb at 1.8 Å, Pd at 2.6 Å, which ranks 0.43 J/m² behind: contact potential +0.97 eV and work of separation 1.64 J/m², with a bare work function of 4.63 eV for NbPd₃ and Se–Pd nearest across (its joined cell's furthest atom, of Se, moved 0.35 Å)", "another pair of endings ties with the first, in this ranking or in the potential's alone, so its values could have come first"], "bonding": "shortest distance across 2.50 Å (Se–Pd, the film's atom first); contacts within 1.17 times their covalent radii and 0.7 Å of both atoms' shortest: Se–Pd 4.8 per nm² at 2.50–2.84 Å, Se–Nb 12.5 per nm² at 2.55–3.15 Å, Ta–Nb 1.9 per nm² at 2.90–2.96 Å", "structure": {"cell_A": [[-3.896, 8.894, 0.0], [-9.741, -4.447, 0.0], [0.0, 0.0, 48.0]], "symbols": "Pd Pd Pd Nb Pd Pd Pd Nb Pd Pd Pd Nb Pd Pd Pd Nb Pd Pd Pd Nb Pd Pd Pd Nb Pd Pd Pd Nb Pd Pd Pd Nb Pd Pd Pd Nb Pd Pd Pd Nb Pd Pd Pd Nb Pd Pd Pd Nb Pd Pd Pd Nb Pd Pd Pd Nb Pd Pd Pd Nb Pd Pd Pd Nb Pd Pd Pd Nb Pd Pd Pd Nb Pd Pd Pd Nb Pd Pd Pd Nb Pd Pd Pd Nb Pd Pd Pd Nb Pd Pd Pd Nb Pd Pd Pd Nb Se Se Se Ta Ta Se Se Se Se Se Se Ta Ta Se Se Se Se Se Se Ta Ta Se Se Se Se Se Se Ta Ta Se Se Se Se Se Se Ta Ta Se Se Se Se Se Se Ta Ta Se Se Se Se Se Se Ta Ta Se Se Se Se Se Se Ta Ta Se Se Se Se Se Se Ta Ta Se Se Se Se Se Se Ta Ta Se Se Se Se Se Se Ta Ta Se Se Se Se Se Se Ta Ta Se Se Se", "substrate_atoms": 96, "positions_from_the_learned_potential_A": [[-7.8, 4.7, 7.46], [-3.9, -1.51, 8.2], [-5.85, 5.6, 9.1], [-1.95, -0.67, 9.84], [-7.79, 6.42, 10.84], [-5.85, 4.64, 11.68], [-5.84, 7.28, 12.54], [-7.79, 5.48, 13.41], [-3.9, -0.76, 14.29], [-5.85, 6.34, 15.14], [-7.8, 4.52, 16.05], [-3.92, -1.73, 16.91], [-5.84, 5.39, 17.7], [-5.78, 7.94, 18.63], [-7.79, 6.14, 19.56], [-9.8, 4.43, 20.39], [-5.85, 0.26, 7.46], [-5.85, 2.93, 8.2], [-3.9, 1.15, 9.1], [-3.9, 3.78, 9.84], [-5.85, 1.97, 10.84], [-3.9, 0.19, 11.68], [-3.9, 2.83, 12.54], [-5.84, 1.03, 13.41], [-5.84, 3.68, 14.29], [-3.9, 1.88, 15.14], [-5.86, 0.07, 16.03], [-5.86, 2.7, 16.9], [-3.91, 0.92, 17.71], [-3.88, 3.57, 18.65], [-5.79, 1.77, 19.53], [-7.88, 0.16, 20.45], [-3.9, 4.7, 7.46], [-3.9, 7.38, 8.2], [-11.69, 1.15, 9.1], [-11.69, 3.78, 9.84], [-3.9, 6.42, 10.84], [-11.69, 0.19, 11.68], [-11.69, 2.83, 12.54], [-3.9, 5.48, 13.41], [-3.9, 8.13, 14.29], [-11.69, 1.88, 15.16], [-3.89, 4.51, 16.02], [-3.87, 7.16, 16.9], [-11.68, 0.94, 17.77], [-11.73, 3.6, 18.72], [-3.85, 6.17, 19.61], [-5.83, 4.35, 20.09], [-1.95, 0.26, 7.46], [-1.95, 2.93, 8.2], [-9.74, -3.29, 9.1], [-9.74, -0.67, 9.84], [-1.95, 1.97, 10.84], [-9.74, -4.26, 11.68], [-9.74, -1.62, 12.54], [-1.95, 1.03, 13.41], [-1.95, 3.68, 14.29], [-9.73, -2.57, 15.15], [-1.94, 0.07, 16.03], [-1.92, 2.72, 16.86], [-9.71, -3.51, 17.75], [-9.71, -0.88, 18.64], [-1.95, 1.73, 19.41], [-3.78, -0.2, 20.21], [-9.74, 0.26, 7.46], [-9.74, 2.93, 8.2], [-7.79, 1.15, 9.1], [-7.8, 3.78, 9.84], [-9.74, 1.97, 10.84], [-7.79, 0.19, 11.68], [-7.79, 2.83, 12.54], [-9.74, 1.03, 13.41], [-9.74, 3.68, 14.29], [-7.8, 1.89, 15.17], [-9.73, 0.08, 16.02], [-9.76, 2.72, 16.91], [-7.8, 0.91, 17.8], [-7.84, 3.5, 18.73], [-9.84, 1.78, 19.59], [-1.94, 4.29, 20.21], [-11.69, 4.7, 7.46], [-7.79, -1.51, 8.2], [-9.74, 5.6, 9.1], [-5.85, -0.67, 9.84], [-7.79, -2.47, 10.84], [-9.74, 4.64, 11.68], [-5.84, -1.62, 12.54], [-7.79, -3.41, 13.41], [-7.79, -0.76, 14.29], [-5.85, -2.57, 15.17], [-11.68, 4.52, 16.03], [-7.78, -1.74, 16.9], [-9.76, 5.35, 17.81], [-5.86, -0.9, 18.69], [-7.74, -2.61, 19.66], [-0.05, -0.02, 20.41], [-12.38, 1.62, 40.54], [-0.02, 0.0, 39.84], [-2.78, 1.78, 39.57], [-4.78, 6.46, 39.15], [-0.79, 1.71, 37.85], [-12.49, 1.85, 37.48], [-3.19, 2.69, 37.29], [-1.65, -0.7, 37.15], [-0.74, 1.62, 35.1], [-12.85, 2.67, 35.02], [-3.51, 3.48, 34.7], [-5.5, 8.08, 34.41], [-1.49, 3.34, 33.0], [-13.25, 3.63, 32.68], [-2.34, 0.89, 32.41], [-3.78, 4.09, 31.91], [-1.33, 3.02, 30.2], [-2.77, 6.23, 29.7], [-5.5, 7.93, 29.43], [-3.62, 3.77, 29.1], [-3.51, 7.93, 27.7], [-1.6, 3.63, 27.41], [-2.0, -0.01, 27.09], [-4.37, 5.5, 27.01], [-3.44, 7.77, 24.97], [-11.64, -0.03, 24.94], [-2.41, 0.91, 24.75], [-4.32, 5.33, 24.32], [-0.35, 0.69, 23.14], [-2.44, 5.39, 22.45], [-5.2, 7.27, 22.18], [-2.53, 1.52, 21.86], [-9.13, 3.11, 40.54], [-6.52, -2.96, 39.84], [-9.28, -1.19, 39.57], [-11.27, 3.49, 39.15], [-7.28, -1.25, 37.85], [-9.24, 3.34, 37.48], [-9.68, -0.28, 37.29], [-8.15, -3.67, 37.15], [-7.23, -1.35, 35.1], [-9.61, 4.15, 35.02], [-10.01, 0.51, 34.7], [-11.99, 5.11, 34.41], [-7.98, 0.38, 33.0], [-10.0, 5.11, 32.68], [-8.84, -2.08, 32.41], [-10.28, 1.13, 31.91], [-7.83, 0.06, 30.2], [-9.26, 3.26, 29.7], [-11.99, 4.97, 29.43], [-10.12, 0.81, 29.1], [-10.0, 4.96, 27.7], [-8.09, 0.67, 27.41], [-8.49, -2.97, 27.09], [-10.86, 2.53, 27.01], [-9.95, 4.83, 24.88], [-8.41, 1.5, 24.87], [-8.82, -2.06, 24.64], [-10.74, 2.37, 24.2], [-6.92, -2.22, 22.87], [-8.95, 2.32, 22.05], [-11.64, 4.17, 22.27], [-9.19, -1.8, 21.58], [-5.88, 4.59, 40.54], [-3.27, -1.48, 39.84], [-6.03, 0.3, 39.57], [-8.02, 4.97, 39.15], [-4.04, 0.23, 37.85], [-6.0, 4.82, 37.48], [-6.43, 1.2, 37.29], [-4.9, -2.19, 37.15], [-3.99, 0.14, 35.1], [-6.36, 5.63, 35.02], [-6.76, 2.0, 34.7], [-8.75, 6.6, 34.41], [-4.74, 1.86, 33.0], [-6.76, 6.6, 32.68], [-5.59, -0.59, 32.41], [-7.03, 2.61, 31.91], [-4.58, 1.54, 30.2], [-6.02, 4.74, 29.7], [-8.74, 6.45, 29.43], [-6.87, 2.29, 29.1], [-6.76, 6.44, 27.7], [-4.84, 2.15, 27.41], [-5.25, -1.49, 27.09], [-7.61, 4.01, 27.01], [-6.7, 6.32, 24.95], [-5.18, 2.9, 25.05], [-5.68, -0.72, 24.66], [-7.58, 3.86, 24.27], [-3.6, -0.67, 23.09], [-5.57, 3.82, 22.55], [-8.38, 5.76, 22.17], [-5.77, 0.19, 21.88]], "relaxed_positions_A": [[-7.8, 4.7, 7.46], [-3.9, -1.51, 8.2], [-5.85, 5.6, 9.1], [-1.95, -0.67, 9.84], [-7.79, 6.42, 10.84], [-5.85, 4.64, 11.68], [-5.84, 7.28, 12.54], [-7.79, 5.48, 13.41], [-3.9, -0.76, 14.29], [-5.85, 6.34, 15.14], [-7.81, 4.52, 16.06], [-3.93, -1.72, 16.92], [-5.84, 5.38, 17.71], [-5.77, 7.91, 18.67], [-7.79, 6.16, 19.53], [-9.81, 4.45, 20.4], [-5.85, 0.26, 7.46], [-5.85, 2.93, 8.2], [-3.9, 1.15, 9.1], [-3.9, 3.78, 9.84], [-5.85, 1.97, 10.84], [-3.9, 0.19, 11.68], [-3.9, 2.83, 12.54], [-5.84, 1.03, 13.41], [-5.84, 3.68, 14.29], [-3.9, 1.88, 15.13], [-5.86, 0.08, 16.03], [-5.86, 2.71, 16.91], [-3.9, 0.92, 17.72], [-3.86, 3.54, 18.69], [-5.8, 1.78, 19.51], [-7.9, 0.34, 20.42], [-3.9, 4.7, 7.46], [-3.9, 7.38, 8.2], [-11.69, 1.15, 9.1], [-11.69, 3.78, 9.84], [-3.9, 6.42, 10.84], [-11.69, 0.19, 11.68], [-11.69, 2.83, 12.54], [-3.9, 5.48, 13.41], [-3.9, 8.13, 14.29], [-11.69, 1.88, 15.15], [-3.89, 4.52, 16.02], [-3.87, 7.16, 16.89], [-11.69, 0.94, 17.76], [-11.73, 3.62, 18.71], [-3.82, 6.17, 19.59], [-5.83, 4.41, 20.1], [-1.95, 0.26, 7.46], [-1.95, 2.93, 8.2], [-9.74, -3.29, 9.1], [-9.74, -0.67, 9.84], [-1.95, 1.97, 10.84], [-9.74, -4.26, 11.68], [-9.74, -1.62, 12.54], [-1.95, 1.03, 13.41], [-1.95, 3.68, 14.29], [-9.73, -2.56, 15.15], [-1.94, 0.08, 16.03], [-1.93, 2.73, 16.87], [-9.7, -3.52, 17.75], [-9.7, -0.9, 18.67], [-1.92, 1.69, 19.41], [-3.81, -0.17, 20.19], [-9.74, 0.26, 7.46], [-9.74, 2.93, 8.2], [-7.79, 1.15, 9.1], [-7.8, 3.78, 9.84], [-9.74, 1.97, 10.84], [-7.79, 0.19, 11.68], [-7.79, 2.83, 12.54], [-9.74, 1.03, 13.41], [-9.74, 3.68, 14.29], [-7.8, 1.89, 15.16], [-9.74, 0.09, 16.03], [-9.74, 2.73, 16.9], [-7.81, 0.91, 17.79], [-7.85, 3.47, 18.8], [-9.91, 1.77, 19.59], [-1.92, 4.28, 20.24], [-11.69, 4.7, 7.46], [-7.79, -1.51, 8.2], [-9.74, 5.6, 9.1], [-5.85, -0.67, 9.84], [-7.79, -2.47, 10.84], [-9.74, 4.64, 11.68], [-5.84, -1.62, 12.54], [-7.79, -3.41, 13.41], [-7.79, -0.76, 14.29], [-5.84, -2.56, 15.17], [-11.67, 4.52, 16.03], [-7.78, -1.74, 16.89], [-9.77, 5.38, 17.82], [-5.91, -0.89, 18.76], [-7.79, -2.64, 19.71], [-0.03, -0.03, 20.4], [-12.34, 1.7, 40.6], [0.01, 0.08, 39.9], [-2.75, 1.86, 39.64], [-4.74, 6.53, 39.21], [-0.75, 1.79, 37.91], [-12.45, 1.93, 37.54], [-3.15, 2.76, 37.35], [-1.62, -0.62, 37.21], [-0.7, 1.7, 35.16], [-12.82, 2.75, 35.09], [-3.48, 3.56, 34.76], [-5.46, 8.16, 34.47], [-1.45, 3.42, 33.06], [-13.21, 3.71, 32.74], [-2.3, 0.97, 32.47], [-3.75, 4.17, 31.97], [-1.3, 3.1, 30.26], [-2.73, 6.31, 29.76], [-5.46, 8.01, 29.49], [-3.59, 3.85, 29.17], [-3.47, 8.01, 27.76], [-1.56, 3.71, 27.47], [-1.96, 0.07, 27.15], [-4.33, 5.58, 27.07], [-3.39, 7.83, 25.03], [-11.61, 0.02, 24.99], [-2.36, 0.94, 24.74], [-4.29, 5.42, 24.34], [-0.3, 0.75, 23.18], [-2.4, 5.44, 22.5], [-5.13, 7.31, 22.29], [-2.46, 1.56, 21.85], [-9.09, 3.19, 40.6], [-6.48, -2.89, 39.9], [-9.24, -1.11, 39.64], [-11.23, 3.57, 39.21], [-7.25, -1.17, 37.91], [-9.21, 3.42, 37.54], [-9.64, -0.2, 37.35], [-8.11, -3.59, 37.21], [-7.2, -1.27, 35.16], [-9.57, 4.23, 35.09], [-9.97, 0.59, 34.76], [-11.96, 5.19, 34.47], [-7.95, 0.46, 33.06], [-9.97, 5.19, 32.74], [-8.8, -2.0, 32.47], [-10.24, 1.2, 31.97], [-7.79, 0.14, 30.26], [-9.23, 3.34, 29.76], [-11.95, 5.04, 29.49], [-10.08, 0.89, 29.17], [-9.96, 5.04, 27.76], [-8.05, 0.75, 27.47], [-8.46, -2.89, 27.15], [-10.82, 2.61, 27.07], [-9.89, 4.87, 24.91], [-8.36, 1.6, 24.88], [-8.77, -2.01, 24.66], [-10.74, 2.43, 24.26], [-6.83, -2.22, 22.91], [-8.96, 2.36, 22.07], [-11.61, 4.2, 22.32], [-9.06, -1.69, 21.66], [-5.85, 4.67, 40.6], [-3.23, -1.4, 39.9], [-5.99, 0.38, 39.64], [-7.99, 5.05, 39.21], [-4.0, 0.31, 37.91], [-5.96, 4.9, 37.54], [-6.4, 1.28, 37.35], [-4.86, -2.11, 37.21], [-3.95, 0.22, 35.16], [-6.32, 5.71, 35.09], [-6.72, 2.08, 34.76], [-8.71, 6.67, 34.47], [-4.7, 1.94, 33.06], [-6.72, 6.68, 32.74], [-5.55, -0.52, 32.47], [-6.99, 2.69, 31.97], [-4.54, 1.62, 30.26], [-5.98, 4.82, 29.76], [-8.71, 6.53, 29.49], [-6.83, 2.37, 29.17], [-6.72, 6.52, 27.76], [-4.81, 2.23, 27.47], [-5.21, -1.41, 27.15], [-7.58, 4.09, 27.07], [-6.66, 6.38, 24.99], [-5.12, 2.97, 25.11], [-5.64, -0.68, 24.69], [-7.5, 3.96, 24.34], [-3.59, -0.64, 23.11], [-5.53, 3.87, 22.58], [-8.28, 5.81, 22.17], [-5.78, 0.26, 21.91]], "largest_force_eV_per_A": 0.04}, "run_times": ["structure search with the learned potential PET-MAD and D3 (192 atoms): 435 s on 16 vCPUs (AMD EPYC).", "r²SCAN+rVV10 relaxation of a slab in our DFT code, 7 runs (96 to 192 atoms): 47 to 1,298 s each on 16 vCPUs (AMD EPYC, Intel Xeon).", "r²SCAN+rVV10 single point of a slab in our DFT code, 3 runs (192 atoms): 427 to 850 s each on 60 vCPUs (AMD EPYC, Intel Xeon).", "r²SCAN+rVV10 single point of a slab in our DFT code, 4 runs (96 atoms): 177 to 570 s each on 16 vCPUs (Intel Xeon)."]}